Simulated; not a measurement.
{"formula": "Na2CeSb2S6", "space_group": "C2/m", "property": "point defect", "of": {"defect": "N on S's site", "site": ["S", "8j", 0.2408, 0.17, 0.7259]}, "method": {"name": "HSE06 supercell at one k-point, with the atoms held where r²SCAN+rVV10 left them after a search in PBEsol, and corrected for its size", "program": "VASP 6.6.1, with our DFT code for the band gap and the permittivities, and pydefect 0.10.1 for the correction"}, "notes": ["Only the nearest neighbours are listed, so longer bonds may be left out.", "The remaining notes are on the crystal's structure and ground state.", "r²SCAN leaves the 4f electron of trivalent Ce at the Fermi level, which can make an insulator a metal. A partly filled 4f shell has several states in r²SCAN, and a calculation can end in one that is up to 0.1 eV per atom above the lowest.", "Without spin–orbit coupling, a narrow gap in r²SCAN+rVV10 of a compound of Sb, Te, Hg or Tl can be too wide as well as too narrow."], "caution": "Some of these results are doubtful; see the notes after them.", "structure": {"cell": {"a": 6.912, "b": 11.99, "c": 6.978, "beta": 109.97}, "sites": [["Na", "4g", 0, 0.1684, 0], ["Ce", "2c", 0, 0, 0.5], ["Sb", "4h", 0, 0.3308, 0.5], ["S", "4i", 0.2452, 0, 0.2719], ["S", "8j", 0.2408, 0.17, 0.7259]], "relaxed_in": "r²SCAN+rVV10", "starting_structure": "a calculated one from the Alexandria database"}, "values": {"host_band_gap_eV": 1.47, "stable_charges": null, "transition_levels": [{"charges": "+1/-1", "above_valence_band_eV": null, "below_conduction_band_eV": null}]}, "ground_state": {"method": "r²SCAN+rVV10", "program": "our DFT code", "energy_above_hull_meV_per_atom": 65, "magnetic_order": "none"}, "notes_on_the_results": {"notes": ["Charges from +1 to −1 were calculated, in a supercell of 55 atoms whose images lie 11.4 Å apart. There, at one mean-value k-point, away from Γ, VASP relaxed ten defect structures with PBEsol, and then, with r²SCAN+rVV10, the best at each charge that the defect held. A relaxation stops, often at its first step in the second functional, once it is predicted to gain under 4 meV more in the first or 8 meV in the second, and that gain is counted. One that runs out of steps may have up to 50 meV left. The size correction (after Kumagai and Oba) uses a static permittivity of 8 to 81 by axis. Of two sites it is on the one that is lowest at a charge of −1, by 0.01 eV in PBEsol. Its other charges were started only there, and on another site its levels may differ.", "VASP then ran HSE06 on two of the defect's structures and on the perfect cell, with the atoms held. Those are the states that were stable in r²SCAN or might become so, and the hybrid hasn't tested any other charge. The valence-band top is the perfect cell's highest level, moved by r²SCAN's step from its k-point to the true top, and the gap of 1.5 eV is HSE06's by our DFT code. These values leave out spin–orbit coupling, which narrows the ground state's gap by 0.10 eV.", "As the Fermi level rises through the gap, the defect's charge seems to go from +1 to −1. (+1/−1) isn't settled: at a charge of 0, the search for a trapped hole found only one that has at most a quarter of its orbital on any one atom, and whose depth this method can't give. Such a carrier can still be a small polaron that one atom shares with its neighbours. By r²SCAN or r²SCAN+rVV10, with the self-interaction taken out, most that we examined had over two thirds of their orbital on seven atoms. Whatever that state's energy, the charges +1 and −1 cross 0.30 eV above the valence-band top and 1.17 eV below the conduction-band bottom, so the acceptor level is at least that deep. The charge of +1 may not be stable at all, since the state at a charge of 0 may lie lower.", "Counting from the valence-band top, the study from r²SCAN+rVV10's energies, in the same gap, has (+1/−1) unsettled at 0.19 eV.", "At a charge of −1, it has 2 Sb at 2.15 Å and 1 Ce at 2.24 Å, where S had 2 Sb at 2.68 to 2.76 Å, 1 Ce at 2.76 Å and 2 Na at 2.88 to 2.93 Å (of which 2 Na are now 3.19 to 3.37 Å away), and lies 0.6 Å off the site. At a charge of +1, it has 2 Sb at 2.10 to 2.14 Å, 1 Ce at 2.30 Å and 1 Na at 3.06 Å, where S had 2 Sb at 2.68 to 2.76 Å, 1 Ce at 2.76 Å and 2 Na at 2.88 to 2.93 Å (of which 1 Na is now 3.71 Å away), and lies 0.7 Å off the site.", "Much of the conduction-band bottom lies on Ce, whose 4f levels r²SCAN+rVV10 misplaces, so the defect's levels are less sure than usual.", "The remaining notes are on the crystal's structure and ground state.", "Its Ce comes out tetravalent, with no moment, which is doubtful in a compound without N, O, F or Cl: in our tests Ce was trivalent in all 30 such compounds that had a gap and a measured structure, though most of their formulas ask for that. So the real crystal, if it exists, may have moments on Ce, and then a narrower gap or none, whatever the method's usual error."], "on_the_method": {"known_error": "Only two deep acceptors' levels were checked, which were 0.06 and 0.13 eV deeper than measured."}}, "run_times": {"this_property": ["Our DFT code, r²SCAN single point, 2 runs (11 atoms): 11 s (36 k-points) and 69 s (160 k-points) on 4 vCPUs (Intel Xeon).", "Our DFT code, r²SCAN single point with band energies (11 atoms, 100 k-points, bands at 150 k-points): 18 s on 16 vCPUs (Intel Xeon).", "Our DFT code, r²SCAN single point with band energies, 2 runs (11 atoms): 17 s (80 k-points, bands at 4 k-points) and 19 s (100 k-points, bands at 20 k-points) on 4 vCPUs (Intel Xeon).", "Our DFT code, HSE06 single point (11 atoms, 4×4×4 k-mesh): 2.4 min on 16 vCPUs (Intel Xeon).", "Our DFT code, r²SCAN DFPT Γ-point phonons, permittivity and Born charges with their ground state (11 atoms, 160 k-points, 640-point k-mesh for the field's response in a reduced basis, 1,920-point k-mesh for the sum of the electric susceptibility): 36 min on 16 vCPUs (Intel Xeon).", "pydefect, finite-size charge corrections, 20 runs: 2 to 5 s each on 4 vCPUs, summing to 60 s.", "Its runs, timed or not, include those on the perfect crystal, and the semilocal search for the defect's structures."]}}